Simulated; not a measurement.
{"formula": "KPF6", "space_group": "R-3", "property": "Bader charges", "method": {"name": "r²SCAN, with Bader's analysis of the density", "program": "our DFT code", "known_error": "In our tests on over 100 crystals, our DFT code's and VASP's mean charges of an element differed by 0.01 e in the median, and by about 0.3 e at most, in perchlorates, where our DFT code's match a calculation with all the electrons."}, "notes": ["A Bader charge is not an oxidation state: in a salt it's usually smaller, and in an alloy it also counts how the atoms share the space.", "Our own script averages the atoms' charges, and gives any maximum of the density on a bond between two like atoms of a non-metal or metalloid to those atoms.", "The remaining notes are on the crystal's structure and ground state.", "The gap of a halide in r²SCAN is typically 25 to 35% too narrow, by our tests."], "structure": {"cell": {"a": 7.142, "c": 7.031}, "sites": [["K", "3a", 0, 0, 0], ["P", "3b", 0, 0, 0.5], ["F", "18f", 0.0707, 0.2092, 0.6337]], "relaxed_in": "r²SCAN", "starting_structure": "a calculated one from the Materials Project"}, "values": {"mean_charges_e": {"K": 0.94, "P": 4.0, "F": -0.82}, "mean_basin_volumes_Å3": {"K": 19.1, "P": 2.1, "F": 13.7}}, "ground_state": {"method": "r²SCAN", "program": "our DFT code", "energy_above_hull_meV_per_atom": 0, "magnetic_order": "none"}, "run_times": {"this_property": ["Our DFT code, r²SCAN single point with Bader charges (8 atoms, 432 k-points): 10 s on 4 vCPUs (AMD EPYC)."]}}